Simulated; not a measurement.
{"material": "amorphous Sn₆₆Mg₂₅Si₉ oxide", "nominal_atomic_percent": {"Mg": 9.09, "O": 63.64, "Si": 3.27, "Sn": 24.0}, "how_its_cells_were_made": "The learned potential PET-MAD-S 1.6 cooled 6 melts of about 100 atoms (starting temperature 3400 to 3500 K) at 74 to 78 K/ps, with its pressure corrected to DFT's, to 45% of their starting temperature, and then to 300 K in a few ps. VASP, in r²SCAN+rVV10 without spin, then relaxed each glass's atoms and volume at 0 K. Springs kept the hot anions from pairing. So fast a quench leaves more disorder than a real glass has, and the composition may really crystallise or unmix.", "cells": 6, "density": {"method": "The volume that VASP's r²SCAN+rVV10 gave after the learned potential's quench.", "known_error": "It was 4% from the measured density (root mean square) in 45 oxide glasses and dense films.", "g_per_cm3": 5.57}, "thermal_conductivity": {"method": "Calculated by the harmonic theory of Allen and Feldman, in r²SCAN+rVV10 without spin, by our plane-wave PAW DFT code. That relaxed each cell's atoms again at its volume, to 0.003 eV/Å, and found its force constants by perturbation theory, at 500 eV and Γ. They were interpolated to 4×4×4 wavevectors, with the long-ranged forces of the Born charges. A mode's diffusivity sums its couplings to the others by the heat flux, and we gave that sum's delta function a Gaussian's standard deviation of 1.2 meV, which is four spacings of the lower half of the modes. The modes have Bose–Einstein statistics, and the structure is frozen at every temperature. Anharmonicity, the long free paths of sound waves, any electrons' heat and a film's interfaces are left out.", "known_error": "It usually reads low, and it failed its check on films. For about 55 bulk oxide glasses at room temperature, it gave a median 0.8 of the measured value, and 0.65 to 1.1 for eight in ten. About a quarter of those were measured as diffusivities, which we multiplied by our own heat capacities. For 19 oxide and nitride films the median was 0.8 too, but that range was 0.5 to 1.6, and it predicted the changes between one laboratory's films no better than assuming none. In–Zn and In–Ga–Zn oxides read 0.45 to 0.75, and no oxide of Hf or Zr could be checked. Other temperatures are nearly unchecked, and the cold values can be much lower still, as Si₃N₄'s was at 100 K.", "numerical_tests": "In tests on three to fourteen oxide cells each, other k-points, a higher cutoff or HSE06 moved the value at 300 K by under 2%. Twice the atoms moved Al₂O₃'s by 2%, and SiO₂'s by −1 ± 8%. VASP's force constants, with our own sum, agreed within 3% in two cells.", "cautions": ["Some of these results are doubtful; see the notes after them."], "at_300_k_w_per_m_k": 0.807, "its_standard_error_over_the_cells": 0.01, "by_cell_at_300_k_w_per_m_k": {"1": 0.802, "2": 0.806, "3": 0.807, "4": 0.844, "5": 0.81, "6": 0.77}, "thermal_diffusivity_at_300_k_mm2_per_s": 0.33, "by_temperature_w_per_m_k": {"100 K": 0.424, "150 K": 0.576, "200 K": 0.682, "250 K": 0.755, "300 K": 0.807, "400 K": 0.87, "500 K": 0.905, "600 K": 0.925}, "notes_on_the_results": {"cautions": ["In cell 4, some interpolated modes away from Γ are imaginary, and are left out."]}}, "minimum_thermal_conductivity": {"method": "Cahill and Pohl's formula, for comparison, with the speeds of sound from Voigt's averages of VASP's r²SCAN+rVV10 elastic constants. For those a learned potential proposed how the ions follow a strain.", "known_error": "For about 75 oxides and nitrides, the value at 300 K was a median 1.0 times the measured one, and 0.7 to 1.6 for eight in ten. Such cells' Young's moduli average about a fifth under the measured ones, so the speeds are probably a tenth low.", "longitudinal_and_transverse_speeds_km_per_s": [5.35, 2.85], "at_300_k_w_per_m_k": 1.0, "at_high_temperature_w_per_m_k": 1.1}, "thermodynamics": {"method": "Our harmonic sums over the same r²SCAN+rVV10 modes of our DFT code, at constant volume.", "known_error": "They weren't checked against measurements. They leave out anharmonicity, expansion, the glass transition and the configurational entropy.", "heat_capacity_j_per_g_k": {"100 K": 0.171, "150 K": 0.265, "200 K": 0.34, "250 K": 0.396, "300 K": 0.438, "400 K": 0.493, "500 K": 0.525, "600 K": 0.545}, "vibrational_entropy_at_300_k_j_per_k_and_mole_of_atoms": 18.4, "zero_point_energy_mev_per_atom": 72.9}, "vibrations": {"method": "Our sums over the same harmonic r²SCAN+rVV10 modes and Allen–Feldman diffusivities of our DFT code, with the cells pooled. A participation ratio is 1 where all atoms share a mode's energy equally.", "known_error": "They weren't checked against measurements. In four cells of various glasses, VASP's wavenumbers agreed within about 5 cm⁻¹ (root mean square). So small a cell describes the lowest band poorly, and overstates a localised mode's participation ratio.", "columns": ["per cent of the modes", "their mean diffusivity in mm²/s", "per cent of the conductivity at 300 K", "their mean participation ratio at Γ", "per cent of the infrared intensity at Γ, by the Born charges of every cell"], "by_wavenumber_per_cm": {"0 to 100": [7.1, 0.691, 19.9, 0.25, 0.8], "100 to 200": [17.8, 0.426, 29.9, 0.33, 4.7], "200 to 300": [16.8, 0.323, 20.0, 0.4, 12.7], "300 to 400": [14.0, 0.242, 11.1, 0.35, 16.0], "400 to 500": [12.5, 0.218, 7.7, 0.28, 19.2], "500 to 600": [12.1, 0.226, 6.6, 0.27, 18.2], "600 to 700": [9.0, 0.199, 3.5, 0.18, 11.2], "700 to 800": [5.7, 0.108, 1.0, 0.1, 4.8], "800 to 900": [2.3, 0.038, 0.1, 0.04, 4.1], "900 to 1000": [2.1, 0.074, 0.1, 0.05, 6.1], "1000 to 1100": [0.6, 0.058, 0.0, 0.03, 1.9], "1100 to 1200": [0.1, 0.052, 0.0, 0.02, 0.2]}}, "dielectric_response": {"method": "Perturbation theory in r²SCAN+rVV10 by our DFT code, on a shifted 2×2×2 mesh, with the ions' part from the harmonic modes at Γ. One soft mode can dominate that part in a cell, so these are medians over every cell.", "known_error": "These weren't themselves checked against measurements. In 356 oxide cells both constants were a median 2% above those of a method in VASP, whose static constant erred by about 25% against measured oxides. That one was 1.6 to 1.8 times too high for five of nine films with much La or Zr, and only 0.4 to 0.6 of the four highest measured constants, those of Nb₂O₅, SrTa₂O₆, LaLuO₃ and a bismuth borate.", "electronic_dielectric_constant": 3.78, "static_dielectric_constant": 12.2, "mean_born_charges_e": {"Mg": 2.16, "O": -1.99, "Si": 3.34, "Sn": 4.0}}, "run_times": ["r²SCAN+rVV10 relaxation, perturbation theory with a field and Allen–Feldman sums in our DFT code, 6 runs (99 to 102 atoms): 507 to 597 s each on 16 vCPUs (AMD EPYC)."]}